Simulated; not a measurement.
{"formula": "CaZrGeO5", "space_group": "P-1", "property": "effective masses", "method": {"name": "r²SCAN without spin–orbit coupling or phonons, as the bare bands' conductivity masses, averaged over each edge's carriers at 300 K", "program": "The DFT code and BoltzTraP2 26.3.1", "known_error": "In our tests against HSE06 with spin–orbit coupling, r²SCAN's mean masses were 8% off for the electrons of 12 semiconductors and 13% off for the holes of nine, which were mostly too light."}, "notes": ["A carrier's mass is the harmonic mean over directions.", "The distance to the next band is the least at one k-point, among the states within 0.1 eV of the edge.", "Coordinates of k are in the reciprocal axes of the conventional cell.", "The remaining notes are on the crystal's structure and ground state.", "The gap in r²SCAN is typically 20 to 30% too narrow, by our tests."], "values": {"electron_mass_mₑ": 0.58, "electron_masses_by_direction_mₑ": {"at 11° from b": 0.48, "at 20° from the normal to the ab plane": 0.56, "at 34° from a": 0.79}, "electron_density_of_states_mass_mₑ": 0.57, "effective_density_of_conduction_states_at_300_K_per_cm3": 1.1e+19, "conduction_bottom_at": "Γ", "distance_to_the_next_conduction_band_eV": 0.67, "hole_mass_mₑ": 1.8, "hole_masses_by_direction_mₑ": {"at 2° from c": 0.68, "at 14° from the normal to the bc plane": 9.9, "at 20° from b": 17}, "hole_density_of_states_mass_mₑ": 11, "effective_density_of_valence_states_at_300_K_per_cm3": 9.5e+20, "valence_top_at": "zone-boundary point k = (0.5, 0, 0)", "distance_to_the_next_valence_band_eV": 0.03}, "structure": {"cell": {"a": 5.579, "b": 5.79, "c": 7.47, "alpha": 104.41, "beta": 101.8, "gamma": 107.27}, "sites": [["Ca", "2i", 0.346, 0.6808, 0.2051], ["Zr", "1a", 0, 0, 0], ["Zr", "1b", 0, 0, 0.5], ["Ge", "2i", 0.3148, 0.6747, 0.7508], ["O", "2i", 0.0736, 0.6628, 0.8729], ["O", "2i", 0.1028, 0.9303, 0.2509], ["O", "2i", 0.2828, 0.3748, 0.6044], ["O", "2i", 0.3113, 0.8912, 0.6253], ["O", "2i", 0.3974, 0.2461, 0.0568]], "relaxed_in": "r²SCAN", "starting_structure": "a calculated one from the Materials Project"}, "ground_state": {"method": "r²SCAN", "program": "dft", "energy_above_hull_meV_per_atom": 10, "magnetic_order": "none"}, "notes_on_the_results": {"notes": ["The valence band comes within 0.02 eV of its top at Γ too."]}, "run_times": {"this_property": ["r²SCAN single point with band energies, 5 runs (16 atoms, 48 k-points): from 9 s (bands at 141 k-points) to 26 s (bands at 320 k-points) on 16 vCPUs, summing to 95 s.", "r²SCAN single point with band energies (16 atoms, 48 k-points, bands at 1 k-point): 10 s on 4 vCPUs (AMD EPYC).", "BoltzTraP2, band interpolation and Boltzmann transport (16 atoms, 5 bands, 675 irreducible k-points): 15 s on 4 vCPUs (AMD EPYC).", "Together these used 27 vCPU-minutes."]}}